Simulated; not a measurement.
{"formula": "Ir2VAl", "space_group": "P4/mmm", "property": "Bader charges", "method": {"name": "r²SCAN, with Bader's analysis of the density", "program": "our DFT code", "known_error": "In our tests on over 100 crystals, our DFT code's and VASP's mean charges of an element differed by 0.01 e in the median, and by about 0.3 e at most, in perchlorates, where our DFT code's match a calculation with all the electrons."}, "notes": ["A Bader charge is not an oxidation state: in a salt it's usually smaller, and in an alloy it also counts how the atoms share the space.", "Our own script averages the atoms' charges, and gives any maximum of the density on a bond between two like atoms of a non-metal or metalloid to those atoms.", "Electrons between the atoms, as in an electride, count as an atom's unless the density has a maximum there.", "The values leave out spin–orbit coupling.", "The remaining notes are on the crystal's structure and ground state.", "r²SCAN can give a metal moments that are too large, or that the real one lacks, and can choose the wrong order."], "caution": "The crystal's structure or ground state is in some doubt; see the notes after the results.", "values": {"mean_charges_e": {"Ir": -1.76, "V": 1.27, "Al": 2.24}, "mean_basin_volumes_Å3": {"Ir": 20.6, "V": 9.1, "Al": 4.2}}, "structure": {"cell": {"a": 2.837, "c": 6.77}, "sites": [["Ir", "2g", 0, 0, 0.2577], ["V", "1c", 0.5, 0.5, 0], ["Al", "1d", 0.5, 0.5, 0.5]], "relaxed_in": "r²SCAN", "starting_structure": "a calculated one from the Alexandria database"}, "ground_state": {"method": "r²SCAN", "program": "our DFT code", "energy_above_hull_meV_per_atom": 10, "magnetic_order": "antiferromagnetic"}, "notes_on_the_results": {"notes": ["The remaining notes are on the crystal's structure and ground state.", "In its magnetic order, a distortion shifts atoms by up to 0.03 Å, which is averaged out in the structure that is given."]}, "run_times": {"this_property": ["Our DFT code, r²SCAN single point with Bader charges (16 atoms, 1,152 k-points, spin-polarised): 83 s on 16 vCPUs (AMD EPYC)."]}}